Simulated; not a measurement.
{"step": "C2H4* → 2 CH2*", "face": "NiSi₂(111)", "about": "Part of a network of reactions for the thermal atomic layer deposition of NiSi2 on itself. The slab was cut from the crystal at rev-vdW-DF2's lattice (a = 5.437 Å), and is 10.9 Å thick, with its lowest 50% of atoms held and Si outermost. In rev-vdW-DF2 it had the lowest surface energy of 18 endings of 9 low-index faces that aren't polar, each in its smallest cell, at chemical potentials midway between those of the film's equilibria with its two neighbouring solids. In rev-vdW-DF2's tests of this slab with Cl, CO and an adatom, a finer k-mesh than the energies' moved an energy of adsorption by up to 0.02 eV (2.5%), a wider cell (where the site was the same) by 0.009 eV (1.1%), and more held layers by 0.01 eV (1.2%), where the percentages are of those energies' mean size.", "method": "Plane-wave PAW DFT in our DFT code. rev-vdW-DF2 made the structures and vibrations, from starts that learned potentials proposed, and r²SCAN+rVV10, optB88-vdW and RPBE are single points on those structures. optB88-vdW is close kin to rev-vdW-DF2, so their agreement shows little, and RPBE has no dispersion, so it binds large fragments too weakly. A star marks what is adsorbed. Each fragment is alone in its cell on a clean face, where a film that grows is crowded and rough. Energies are electronic, with no zero-point energy unless they say so. The slab is Ni36Si72, with its lowest 54 atoms held, in a cell of 1.15 nm² by 27.5 Å, with a dipole correction. Its k-mesh is 2×2 shifted for structures and 3×3 shifted for energies, which are extrapolated from a Gaussian smearing of 0.2 eV. Each energy had a search for lower electronic states. rev-vdW-DF2's also tested for a magnet, and the other methods have spin only where it found one. Wavenumbers are with the slab held still, so by the reduced mass the stretch of a bond to one of its atoms is too low, by up to about half where that atom is much the lighter. Reactants and products are each at their lowest found, and apart, from runs that aren't among those timed here. Free molecules and solids were relaxed in rev-vdW-DF2 too, in cells and meshes of their own, and each method has one cutoff for them and the slab. Atoms count as bonded within 1.22 times the sum of their covalent radii plus 0.1 Å, and hollows of different stacking aren't told apart.", "search": "The learned potential PET-MAD began 18 scans and 40 guesses with the bonds half made, and refined the lowest, which it also tried at 24 other places. Another learned potential climbed from 32 copies of the lowest tops. DFT tried 2 of the lowest paths, and a lower one may exist. Moves between sites and conformers are taken to be faster than the step. One calculator jumped between all these structures, which is the likely cause of any warning on its trajectory's energy.", "known_errors": ["Against 15 barriers of small molecules on Ru, Rh, Ir and NiAl, derived from measurements (three are those of functionals that match molecular beams, one of them RPBE), the mean absolute error was 0.41 eV (46% of the mean size) in rev-vdW-DF2, 0.50 (55%) in r²SCAN+rVV10, 0.35 (39%) in optB88-vdW and 0.16 (18%) in RPBE. On average rev-vdW-DF2 put the 7 from the gas 0.56 eV (77%) too low, the 5 splittings on the surface 0.29 eV (31%) too low and the 3 recombinations 0.28 eV (22%) too high. In rev-vdW-DF2, 29 differences between them of over 0.2 eV (0.87 on average) were 58% off, and 86% had the right sign. So rev-vdW-DF2 missed our pass mark (0.2 eV and 25%, with differences under 50% off and 85% right in sign). RPBE met it. Trends between faces are barely tested. No measured case had a halogen, a precursor or a large ligand, or was on Mo or a silicide.", "A random 162 steps were searched again on PET-MAD alone, about three times as hard and from another seed. In rev-vdW-DF2 its top was over 0.1 eV lower (about 14% of a typical barrier) in 24, and that much higher in 11. Only 10 of the lower ones were converged saddles that lead to the products, and those were at most 0.5 eV lower.", "As a test of the program alone, VASP made r²SCAN+rVV10 single points on the same structures for 1099 steps of smaller fragments without spin. Its barriers differed from our DFT code's by a mean 0.004 eV (0.6% of their mean size), and by at most 0.03."], "outcome": "The top is a saddle that was converged on DFT's forces, with a negative curvature along its mode. DFT relaxations from its two sides gave the structures before and after it. Those could stop at 0.05 eV/Å, so either may be a shelf and no true minimum.", "top_above_the_reactants_eV": {"rev-vdW-DF2": 1.66, "r²SCAN+rVV10": 1.68, "optB88-vdW": 1.69, "RPBE": 1.79, "range": "0.13 eV, 8% of their mean size (0.03 eV without RPBE)"}, "top_above_the_free_molecule_eV": {"rev-vdW-DF2": 0.53, "r²SCAN+rVV10": 0.37, "optB88-vdW": 0.55, "RPBE": 1.22, "range": "0.85 eV, 127% of their mean size (0.18 eV without RPBE)", "signs": "agree"}, "reaction_energy_eV": {"rev-vdW-DF2": 0.92, "r²SCAN+rVV10": 0.96, "optB88-vdW": 0.93, "RPBE": 1.06, "range": "0.14 eV, 14% of their mean size (0.04 eV without RPBE)", "signs": "agree"}, "rates": {"about": "By transition-state theory, at kT/h over the highest in free energy of the top and the two sides, with no tunnelling, diffusion or count of equivalent paths. Where two fragments meet, a constant is per site, and is to be multiplied by both coverages. The adsorbate's atoms vibrate harmonically on a rigid slab, with imaginary modes and those under 50 cm⁻¹ raised to that, which understates the entropy of what is loosely bound.", "°C": [200, 300, 400], "forward": {"rev-vdW-DF2_zero_point_change_to_the_top_eV": -0.08, "rev-vdW-DF2_prefactor_over_the_top_at_300_°C_per_s": "7.6e+12", "log10_rate_constant_per_s": {"rev-vdW-DF2": [-4.1, -1.1, 1.1], "r²SCAN+rVV10": [-4.3, -1.3, 0.9], "optB88-vdW": [-4.4, -1.3, 0.8], "RPBE": [-5.4, -2.2, 0.1], "range": [1.3, 1.1, 1.0], "range_without_RPBE": [0.3, 0.2, 0.3]}}, "backward": {"rev-vdW-DF2_zero_point_change_to_the_top_eV": 0.01, "rev-vdW-DF2_prefactor_over_the_top_at_300_°C_per_s": "7.1e+12", "log10_rate_constant_per_s": {"rev-vdW-DF2": [4.8, 6.2, 7.2], "r²SCAN+rVV10": [5.0, 6.4, 7.4], "optB88-vdW": [4.7, 6.1, 7.1], "RPBE": [4.9, 6.3, 7.3], "range": [0.3, 0.3, 0.3], "range_without_RPBE": [0.3, 0.3, 0.3]}}, "from_the_gas": {"about": "Of an ideal gas that is trapped at every collision, and then either leaves or takes this step, on 15 sites a nm².", "collisions_per_site_and_s_at_10_Pa": [15000.0, 14000.0, 13000.0], "log10_chance_per_collision": {"rev-vdW-DF2": [-9.5, -8.5, -7.7], "r²SCAN+rVV10": [-7.9, -7.1, -6.5], "optB88-vdW": [-9.7, -8.6, -7.8], "RPBE": [-16.9, -14.6, -12.9], "range": [9.0, 7.5, 6.4], "range_without_RPBE": [1.8, 1.5, 1.3]}}}, "in_rev-vdW-DF2": {"apart": {"C2H4*": "C to 1 Si (×2)", "CH2*": "C to 1 Ni and 1 Si"}, "along_the_path": {"before": {"eV_against_the_top_on_the_structures_mesh": -1.63, "parting_C1–C4_Å": 1.57, "bonded": "C to 1 Si (×2)"}, "top": {"eV_against_the_top_on_the_structures_mesh": 0.0, "parting_C1–C4_Å": 2.28, "bonded": "C to 1 Ni and 1 Si (×2)"}, "after": {"eV_against_the_top_on_the_structures_mesh": -0.11, "parting_C1–C4_Å": 2.67, "bonded": "C to 1 Ni and 1 Si (×2)"}}, "at_the_top": {"bonds_to_the_slab_Å": {"C1–Si(s)": [1.83], "C1–Ni(s)": [2.23], "C4–Si(s)": [1.83], "C4–Ni(s)": [2.23]}, "own_bonds_Å": {"C1–H2": 1.1, "C1–H3": 1.09, "C4–H5": 1.09, "C4–H6": 1.1}, "bader_charge_e": -1.48, "bader_charges_e": {"C1": -0.84, "H2": 0.05, "H3": 0.05, "C4": -0.84, "H5": 0.05, "H6": 0.05}, "work_function_eV": {"clean": 4.74, "with_it": 4.4}, "d_band_centre_of_the_bonded_atoms_when_clean_eV": -2.67, "largest_move_of_a_slab_atom_Å": 0.32, "wavenumbers_cm-1": "153i 93 218 267 506 604 649 652 793 815 934 1002 1319 1348 3005 3013 3091 3118", "structure_Å": "C1 0.00 0.00 1.45; H2 0.30 0.96 1.89; H3 -0.19 -0.76 2.21; C4 -2.28 0.00 1.45; H5 -2.10 -0.76 2.21; H6 -2.58 0.96 1.89; Ni(s) -1.14 0.50 -0.40; Si(s) 0.91 -0.61 -0.02; Si(s) -3.19 -0.61 -0.03"}}, "notes": ["No barrier was sought between the gas and its adsorbed state."], "run_times": ["a search for a fragment's poses with the learned potential PET-MAD (114 atoms): 351 s on 16 vCPUs (AMD EPYC).", "a search for a step's saddles with the learned potential PET-MAD (114 atoms): 1,905 s on 16 vCPUs (AMD EPYC).", "rev-vdW-DF2 search for a saddle and its ends in our DFT code, with the learned potential PET-MAD choosing the steps (114 atoms): 1,091 s on 16 vCPUs (Intel Xeon).", "rev-vdW-DF2 relaxation of a slab in our DFT code (108 atoms): 33 s on 16 vCPUs (AMD EPYC).", "rev-vdW-DF2 single point on a slab in our DFT code, with a search for lower electronic states, 3 runs (108 to 114 atoms): 26 to 305 s each on 16 vCPUs (AMD EPYC).", "r²SCAN+rVV10 single point on a slab in our DFT code, with a search for lower electronic states, 2 runs (108 to 114 atoms): 128 to 204 s each on 16 vCPUs (AMD EPYC).", "optB88-vdW single point on a slab in our DFT code, with a search for lower electronic states, 2 runs (108 to 114 atoms): 47 to 96 s each on 16 vCPUs (AMD EPYC, Intel Xeon).", "RPBE single point on a slab in our DFT code, with a search for lower electronic states, 2 runs (108 to 114 atoms): 36 to 45 s each on 16 vCPUs (AMD EPYC).", "searches for saddles and their ends with a learned potential, and not DFT (114 atoms): 20 s on one shared H100.", "rev-vdW-DF2 force constants of an adsorbate by finite differences in our DFT code (114 atoms): 629 s on 16 vCPUs (AMD EPYC)."]}